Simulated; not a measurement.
{"formula": "Sc6Ni2Ag", "space_group": "Immm", "property": "orbital make-up of the electronic states", "method": {"name": "r²SCAN, with Löwdin's projections of the states", "program": "our DFT code", "known_error": "In our tests on 61 crystals, our DFT code and VASP agreed within 0.05 eV on a centre and 1 point on a share nine times in ten, but another choice of orbitals often changes a share by 10 to 60% of itself, and typically moves a centre by 0.1 eV, or by 0.3 for an early metal's d and 0.7 for a metal's p."}, "notes": ["Our DFT code projects the states on free atoms' orbitals, made orthogonal by Löwdin's method, and our own script averages over energy, so counts and shares are approximate.", "A shell's centre is the mean energy of the middle 80% of its filled states, over all its element's atoms, and its marks are the means around their 10% and 90% points. Its count includes its share of the bonds, so a formally empty shell has one too.", "Energies are from the Fermi level, and states are counted down to −12 eV, or −17 for Sc 3d. A shell may have gaps between its marks, so its centre is a mean and needn't be a level. Weight in a distant band can pull a mark far out, and the centre too.", "Densities of states are of both spins, and are converged to about 5%, except beside narrow peaks and in dips. Those at the Fermi level are averaged over about 0.1 eV, so beside a steep edge they take in its tail.", "The rest of the states lies in shells that aren't named, such as most elements' outer s, or in no orbital, as between the atoms. Most metals' empty p shells aren't projected on, so their neighbours' counts and shares take in part of that weight.", "The d shell of Sc is wide enough to take in part of the neighbours' states, so its weight in the filled states and at the Fermi level can be too high."], "values": {"filled_shells": {"Sc 3d": {"electrons_per_atom": 1.9, "centre_eV": -1.32, "lower_mark_eV": -3.4, "upper_mark_eV": -0.1}, "Ni 3d": {"electrons_per_atom": 8.9, "centre_eV": -2.29, "lower_mark_eV": -2.9, "upper_mark_eV": -1.4}, "Ag 4d": {"electrons_per_atom": 9.7, "centre_eV": -5.24, "lower_mark_eV": -5.6, "upper_mark_eV": -4.9}}, "states_at_the_fermi_level_per_eV_per_atom": 1.09, "mean_states_per_eV_per_atom_in_ranges_from_the_fermi_level": {"−1.5 to 0 eV": 0.81, "−0.3 to 0 eV": 1.26, "0 to 0.3 eV": 1.0, "0 to 1.5 eV": 1.24}, "shares_at_the_fermi_level_percent": {"Sc 3d": 71, "Ni 3d": 6, "Ag 4d": 1, "the rest": 23}, "states_at_the_fermi_level_per_eV_per_atom_of_its_element": {"Sc 3d": 1.16, "Ni 3d": 0.27, "Ag 4d": 0.065}}, "structure": {"cell": {"a": 8.557, "b": 8.985, "c": 9.298}, "sites": [["Sc", "8l", 0, 0.2951, 0.229], ["Sc", "8m", 0.2042, 0, 0.1736], ["Sc", "8n", 0.2969, 0.3144, 0], ["Ni", "4g", 0, 0.143, 0], ["Ni", "4i", 0, 0, 0.3676], ["Ag", "2b", 0, 0.5, 0.5], ["Ag", "2d", 0.5, 0, 0.5]], "relaxed_in": "r²SCAN", "starting_structure": "a calculated one from the Alexandria database"}, "ground_state": {"method": "r²SCAN", "program": "our DFT code", "energy_above_hull_meV_per_atom": 29, "magnetic_order": "none"}, "notes_on_the_results": {"notes": ["Within 1.5 eV of the Fermi level the density of states, per eV and atom and averaged over about 0.1 eV, is highest (2.03) at +1.10 eV. Within 1.5 eV of the Fermi level it is lowest (0.51) at −1.20 eV."]}, "run_times": {"this_property": ["Our DFT code, r²SCAN single point with density of states (18 atoms, 6×6×6 k-mesh, 11×11×11 k-mesh for the density of states): 69 s on 16 vCPUs (AMD EPYC)."]}}